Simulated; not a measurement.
{"formula": "MnF2", "space_group": "Pnma", "property": "effective masses", "method": {"name": "r²SCAN+U without spin–orbit coupling or phonons, as the bare bands' conductivity masses, averaged over each edge's carriers at 300 K", "program": "The DFT code and BoltzTraP2 26.3.1"}, "notes": ["A carrier's mass is the harmonic mean over directions.", "The distance to the next band is the least at one k-point, among the states within 0.1 eV of the edge.", "The moments are held in their order, which a real crystal may have lost at 300 K. Another order, even of nearly the same energy, can halve or double a heavy mass.", "Values are capped at 50 mₑ. A heavier mass is only rough, and the interpolation's noise can make it far too light.", "These masses can depend strongly on the U, and with the same U two codes differed by a quarter in one of our tests. Real carriers in such a crystal may hop as small polarons, which are left out.", "Coordinates of k are in the reciprocal axes of the conventional cell.", "The remaining notes are on the crystal's structure and ground state.", "In our tests on five chlorides and bromides, the gap in r²SCAN with a U was up to 1.5 eV too narrow. We have tested no fluoride, whose gap may be several eV too narrow.", "r²SCAN+U can choose the wrong magnetic order, or give one to a crystal that really has none."], "caution": "Some of these results are doubtful; see the notes after them.", "values": {"electron_mass_mₑ": 0.48, "electron_masses_by_direction_mₑ": {"along a": 0.47, "along b": 0.48, "along c": 0.49}, "electron_density_of_states_mass_mₑ": 0.48, "effective_density_of_conduction_states_at_300_K_per_cm3": 8.3e+18, "conduction_bottom_at": "Γ", "distance_to_the_next_conduction_band_of_its_spin_eV": 1.51, "hole_mass_mₑ": 13, "hole_masses_by_direction_mₑ": {"along a": 6.8, "along b": 12, "along c": "over 50"}, "hole_density_of_states_mass_mₑ": 17, "effective_density_of_valence_states_at_300_K_per_cm3": 1.7e+21, "valence_top_at": "zone-boundary point k = (0, 0, 0.5)", "distance_to_the_next_valence_band_of_its_spin_eV": 0.02}, "structure": {"cell": {"a": 5.573, "b": 3.464, "c": 6.693}, "sites": [["Mn", "4c", 0.2439, 0.25, 0.1008], ["F", "4c", 0.1376, 0.25, 0.415], ["F", "4c", 0.5077, 0.25, 0.6551]], "relaxed_in": "r²SCAN+U (U = 1.7 eV on Mn)", "starting_structure": "a calculated one from the Materials Cloud three-dimensional crystals database, as copied in the data set Massive Atomic Diversity"}, "ground_state": {"method": "r²SCAN+U", "program": "dft", "energy_above_hull_meV_per_atom": 57, "magnetic_order": "antiferromagnetic"}, "notes_on_the_results": {"notes": ["The valence band comes within 0.02 eV of its top at Γ too.", "Holes, whose edge lies at the zone-boundary point k = (0, 0, 0.5): 6.78 mₑ along a, 12.5 along b and 190 along c, with a harmonic mean of 12.9. Their band comes within 0.02 eV of that edge at Γ, where the gap counts as direct. Their density-of-states mass, with all bands and valleys, is 16.8 mₑ. At the edge's own wavevector, the next band of its spin lies 0.02 eV lower. Among the states within 0.1 eV of the edge, that vertical distance is no smaller.", "The remaining notes are on the crystal's structure and ground state.", "The crystal lies 57 meV per atom above another structure of this formula, a measured one (COD 9007535) in space group P4_2/mnm."], "on_the_method": {"known_error": "We have no test on magnets or on bands as narrow as its holes', whose masses depend strongly on the functional and the U, and whose real carriers often hop as small polarons."}}, "run_times": {"this_property": ["r²SCAN+U single point with band energies, 5 runs (12 atoms, 280 k-points, spin-polarised): from 9 s (bands at 112 k-points) to 19 s (bands at 320 k-points) on 16 vCPUs (AMD EPYC), summing to 84 s.", "BoltzTraP2, band interpolation and Boltzmann transport (12 atoms, 10 bands, 619 irreducible k-points): 15 s on 4 vCPUs (AMD EPYC).", "Together these used 23 vCPU-minutes."]}}